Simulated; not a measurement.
{"what": "The passage of one Cs atom through monolayer h-BN with a 21.8° tilt boundary of pentagons and heptagons, with B–B bonds.", "series": ["Metals through monolayer h-BN with a 21.8° tilt boundary of pentagons and heptagons, with B–B bonds (the metal changes)", "Cs through openings in monolayer h-BN (the opening changes)"], "method": "Plane-wave PAW DFT in our DFT code, with a smooth cutoff about 510 eV, Gaussian smearing of 0.01 eV, a dipole correction and a search for lower electronic states at each minimum and top. Structures, and every value that names no other method, are from r²SCAN+rVV10 on Γ alone, at its own lattice constant. The values of HSE06+rVV10, rev-vdW-DF2, RPBE are single points at those structures, and not their own minima or saddles. HSE06's rVV10 has our DFT code's own fitted damping. RPBE has no dispersion. The periodic cell is neutral, with one guest, and the sheet free-standing, with no substrate, metal film or field. Energies are static, with no zero-point or thermal terms, and with collinear spin and no spin–orbit coupling.", "search": "The learned potential PET-MAD-S 1.6 proposed the structures: it dropped the atom on up to ten spots of each face (or of one, where they're alike) and put it at 16 random places in the sheet, all within 2.3 Å of the defect's middle, and relaxed 12 ways through, of which 3 had their minima relaxed in DFT. The minima and tops given here were then relaxed in r²SCAN+rVV10, with every atom free and the cell fixed, the tops by a climbing elastic band. The atom was also dropped into the widest channel in r²SCAN+rVV10 itself. The path is the lowest over all those hops, which may be joined through copies by symmetry. Hops that looked far lower than the highest weren't climbed. No path was tried on which the atom stays behind in place of one of the sheet's, so a lower route may exist.", "lab_check": "The barriers are unchecked, as we found no measured one for a metal's passage through a known opening. Against related measurements, mostly on supported sheets or bulk crystals, r²SCAN+rVV10 missed two of our marks. Taking a top under the free atom's energy plus 0.3 eV as passable, it gave 4 of 5 reported outcomes (3 of them inferred with DFT's help), but not the only one that was blocked, Au at bilayer silica. For K on graphene it gave a binding 46% (0.46 eV) stronger, and a height just over 7% lower, than those on graphite, against marks of 25% and 7%. It met our marks on 6 bond lengths in graphene's holes (1.2% off on average; 4 are EXAFS fits of N-doped carbon powders) and on adatoms' sites and magnetism (5 of 6 right, but not Co's site).", "known_errors": "The search can miss a lower path or minimum. A second one, with other random starts and twice the effort, moved 5 of 58 random cases' barriers by over 0.1 eV: one down by 0.4 eV (53%), and four up by 8 to 14%. Another learned potential led DFT to a barrier over 0.1 eV lower in 2 of 27 (by 4 to 5%), and to such a deeper minimum in 1 of 28 (by 7% of its binding). Cells about twice as large moved 10 barriers by 0.05 eV on average (1.5% of their mean, but 45% of the smallest), and their binding energies by up to 7%, though the cases that depend most on the k-mesh weren't among them. In 4 cases VASP, on the same structures, differed by up to 0.02 eV in the barrier (at most 8%) and up to 0.13 eV in the binding energy (29% of that one).", "definitions": "A minimum counts if the guest has pulled none of the sheet's atoms from its place and lies within 3.1 Å of the defect's axis, or else only where no other was found. A landing is the lowest such one that an atom dropped from that side relaxed into, which can lie within the sheet, or at which the proposed paths stopped at over 0.5 Å from the middle on that side, if the way from there has the same top. A barrier is the path's top over that landing, so it leaves out the energy to get away again afterwards. The binding energy is the free atom's and the empty sheet's, less that of the deepest minimum that counts, which needn't lie on the path. A height is over the sheet's middle plane, as that lies about the atom. The solid metal is bcc Cs.", "empty_sheet": {"cell": "B48N48", "unstrained_lattice_constant_A": 2.499, "faces_are_alike": false, "widest_straight_channel_radius_to_the_nuclei_A": 1.59, "buckling_A": 2.13, "cell_moment_muB": {"r²SCAN+rVV10": 0.0, "HSE06+rVV10": 0.0, "rev-vdW-DF2": 0.0, "RPBE": 0.0}, "highest_filled_and_lowest_empty_level_from_the_upper_vacuum_eV": {"r²SCAN+rVV10": [-5.38, -2.05], "HSE06+rVV10": [-5.95, -1.81]}, "about": "The cell holds two opposed boundaries, 9.7 Å apart, and its sides were relaxed before the guest came. The second has the other element's like bonds, and the levels can be its."}, "free_atom_moment_muB": {"r²SCAN+rVV10": 1.0, "HSE06+rVV10": 1.0, "rev-vdW-DF2": 1.0, "RPBE": 1.0}, "energies": {"barrier_from_above_eV": {"r²SCAN+rVV10": 9.72, "HSE06+rVV10": 9.96, "rev-vdW-DF2": 9.46, "RPBE": 9.21}, "barrier_from_below_eV": {"r²SCAN+rVV10": 9.88, "HSE06+rVV10": 10.12, "rev-vdW-DF2": 9.58, "RPBE": 9.17}, "binding_energy_eV": {"r²SCAN+rVV10": 0.81, "HSE06+rVV10": 0.69, "rev-vdW-DF2": 0.69, "RPBE": 0.19}, "top_over_the_free_atom_eV": {"r²SCAN+rVV10": 9.07, "HSE06+rVV10": 9.42, "rev-vdW-DF2": 8.89, "RPBE": 8.99}, "deepest_minimum_over_the_solid_metal_eV": {"r²SCAN+rVV10": -0.03}, "top_over_the_solid_metal_eV": {"r²SCAN+rVV10": 9.85}, "deepest_minimum_over_an_adatom_on_the_perfect_sheet_eV": {"r²SCAN+rVV10": -0.53, "HSE06+rVV10": -0.41, "rev-vdW-DF2": -0.39, "RPBE": -0.28}, "top_over_an_adatom_on_the_perfect_sheet_eV": {"r²SCAN+rVV10": 9.35, "HSE06+rVV10": 9.71, "rev-vdW-DF2": 9.19, "RPBE": 8.89}}, "agreement": {"barrier_from_above": "The 4 functionals span 0.75 eV (8% of r²SCAN+rVV10's value), and agree on the sign.", "binding_energy": "The 4 functionals span 0.62 eV (77% of r²SCAN+rVV10's value), and agree on the sign.", "top_over_the_free_atom": "The 4 functionals span 0.53 eV (6% of r²SCAN+rVV10's value), and agree on the sign."}, "rates": {"about": "log₁₀ of the passages a second of an atom at the upper landing, by Arrhenius's law with an assumed, and not calculated, attempt frequency of 10¹³ per second. It leaves out getting away on the far side, and the atom's leaving by easier ways.", "at_100_C": {"r²SCAN+rVV10": -118.3, "HSE06+rVV10": -121.5, "rev-vdW-DF2": -114.8, "RPBE": -111.4, "spread_in_decades": 10.1}, "at_400_C": {"r²SCAN+rVV10": -59.8, "HSE06+rVV10": -61.6, "rev-vdW-DF2": -57.8, "RPBE": -56.0, "spread_in_decades": 5.6}}, "landing_from_above": {"height_A": 2.96, "nearest_neighbours_A": {"N": [3.18], "B": [3.27, 3.28, 3.47, 3.49]}, "guest_hirshfeld_moment_muB": 0.16, "guest_bader_charge_e": 0.79, "largest_move_of_a_sheet_atom_A": 0.06, "cell_moment_muB": {"r²SCAN+rVV10": 1.0, "HSE06+rVV10": 1.0, "rev-vdW-DF2": 1.0, "RPBE": 1.0}, "highest_filled_and_lowest_empty_level_from_the_upper_vacuum_eV": {"r²SCAN+rVV10": [-1.74, -1.06], "HSE06+rVV10": [-2.0, -1.3]}}, "landing_from_below": {"height_A": -2.71, "nearest_neighbours_A": {"B": [3.04, 3.04, 3.38], "N": [3.26, 3.26, 3.34, 3.34]}, "guest_hirshfeld_moment_muB": 0.11, "guest_bader_charge_e": 0.82, "largest_move_of_a_sheet_atom_A": 0.15, "cell_moment_muB": {"r²SCAN+rVV10": 1.0, "HSE06+rVV10": 1.0, "rev-vdW-DF2": 1.0, "RPBE": 1.0}, "highest_filled_and_lowest_empty_level_from_the_upper_vacuum_eV": {"r²SCAN+rVV10": [-2.87, -2.04], "HSE06+rVV10": [-3.08, -2.02]}}, "top_of_the_path": {"height_A": -0.21, "nearest_neighbours_A": {"B": [2.49, 2.69, 2.81, 3.06, 3.07, 3.15], "N": [2.58, 2.84, 2.88, 2.94, 3.06, 3.06]}, "guest_hirshfeld_moment_muB": 0.11, "guest_bader_charge_e": 0.79, "sheet_bonds_opened": ["B–N from 1.52 to 5.23 Å", "B–N from 1.44 to 3.95 Å"], "largest_move_of_a_sheet_atom_A": 2.66, "cell_moment_muB": {"r²SCAN+rVV10": 1.0, "HSE06+rVV10": 1.0, "rev-vdW-DF2": 1.0, "RPBE": 1.0}, "highest_filled_and_lowest_empty_level_from_the_upper_vacuum_eV": {"r²SCAN+rVV10": [-4.33, -2.6], "HSE06+rVV10": [-4.76, -2.37]}, "energy_of_bending_the_sheet_alone_eV": 10.94}, "path": {"about": "From above to below, in r²SCAN+rVV10. Energies count from the landing from above, and the images' include the smearing's entropy.", "steps": [{"minimum_eV": 0.0, "height_A": 2.96, "nearest_neighbours_A": {"N": [3.18], "B": [3.27, 3.28, 3.47, 3.49]}}, {"hop": "climbed", "top_eV": 9.72, "images_height_A": [2.96, 2.99, 3.08, 2.87, -0.21, -2.78, -2.73, -2.74, -2.7], "images_eV": [0.0, 0.03, 0.24, 5.15, 9.72, 5.72, 1.46, -0.02, -0.17], "images_cell_moment_muB": [1.0, 1.0, 1.0, 1.0, 1.0, 1.0, 1.0, 1.0, 1.0]}, {"minimum_eV": -0.17, "height_A": -2.7, "nearest_neighbours_A": {"B": [3.03, 3.04, 3.38], "N": [3.26, 3.26, 3.34, 3.34]}}, {"hop": "not climbed, as it looked far lower than the highest"}, {"minimum_eV": -0.17, "height_A": -2.71, "nearest_neighbours_A": {"B": [3.04, 3.04, 3.38], "N": [3.26, 3.26, 3.34, 3.34]}}], "crosses_this_far_from_the_axis_A": 1.6, "higher_paths_tops_eV": [10.62, 11.9]}, "structures": {"about": "Cartesian positions in Å, from r²SCAN+rVV10, of the guest and of 24 of the sheet's atoms about its way.", "cell": [[13.252, 0.0, 0.0], [0.0, 19.331, 0.0], [0.0, 0.0, 14.0]], "empty": ["N 2.84 1.18 1.08", "B 0.93 -3.14 0.40", "B 1.44 0.83 1.02", "B 1.44 -0.83 1.02", "N 0.45 -1.79 0.70", "B 3.67 0.00 1.03", "N 2.84 -1.18 1.08", "B -0.96 -1.41 0.66", "N -3.78 -1.18 1.08", "B -3.30 -2.42 0.64", "N -1.87 -2.55 0.48", "B -2.95 0.00 1.03", "N -1.51 0.00 0.80", "N -3.78 1.18 1.08", "B -3.30 2.42 0.64", "N 0.00 -4.20 0.11", "B -1.41 -3.88 0.17", "N -1.87 2.55 0.48", "B -1.41 3.88 0.17", "N 0.45 1.79 0.70", "B -0.96 1.41 0.66", "B -5.18 -0.83 1.02", "B 0.93 3.14 0.40", "N 0.00 4.20 0.11"], "landing_from_above": ["Cs -0.26 -0.02 3.75", "N 2.86 1.17 1.11", "B 0.93 -3.14 0.43", "B 1.44 0.80 1.07", "B 1.44 -0.80 1.07", "N 0.44 -1.80 0.76", "B 3.69 0.00 1.04", "N 2.86 -1.17 1.11", "B -0.95 -1.42 0.65", "N -3.78 -1.18 1.09", "B -3.30 -2.42 0.63", "N -1.88 -2.55 0.45", "B -2.95 0.00 1.03", "N -1.51 0.00 0.83", "N -3.78 1.18 1.09", "B -3.30 2.41 0.62", "N 0.00 -4.20 0.12", "B -1.41 -3.89 0.16", "N -1.88 2.55 0.45", "B -1.41 3.89 0.15", "N 0.44 1.80 0.76", "B -0.95 1.42 0.65", "B -5.18 -0.83 1.03", "B 0.93 3.14 0.42", "N 0.00 4.20 0.11"], "landing_from_below": ["Cs 1.81 0.01 -1.75", "N 2.86 1.17 1.12", "B 0.93 -3.12 0.38", "B 1.43 0.80 1.16", "B 1.43 -0.81 1.15", "N 0.44 -1.79 0.70", "B 3.69 0.00 1.06", "N 2.86 -1.17 1.10", "B -0.96 -1.41 0.66", "N -3.78 -1.18 1.08", "B -3.30 -2.42 0.62", "N -1.87 -2.55 0.45", "B -2.95 0.00 1.03", "N -1.51 0.00 0.80", "N -3.78 1.17 1.10", "B -3.30 2.41 0.66", "N 0.00 -4.18 0.07", "B -1.41 -3.88 0.14", "N -1.87 2.55 0.48", "B -1.41 3.88 0.18", "N 0.44 1.79 0.73", "B -0.96 1.41 0.68", "B -5.18 -0.83 1.02", "B 0.93 3.12 0.42", "N 0.00 4.19 0.11"], "top_of_the_path": ["Cs -1.60 -0.21 0.70", "N 2.78 1.05 1.14", "B 0.98 -3.14 -0.60", "B 1.35 0.79 1.12", "B 1.36 -0.80 0.18", "N 0.50 -1.75 -0.54", "B 3.62 -0.05 0.68", "N 2.77 -1.12 0.23", "B -0.81 -1.63 -1.19", "N -3.83 -0.98 -0.37", "B -3.37 -2.24 -0.75", "N -1.90 -2.55 -1.05", "B -2.84 1.00 2.91", "N -1.57 1.07 3.23", "N -3.90 1.27 2.07", "B -3.35 2.55 1.51", "N 0.01 -4.19 -0.81", "B -1.42 -3.91 -0.88", "N -1.92 2.82 1.56", "B -1.42 4.02 0.95", "N 0.44 1.86 1.62", "B -0.95 1.91 2.21", "B -5.03 -0.78 0.32", "B 0.94 3.20 1.20", "N 0.00 4.27 0.90"]}, "run_times": ["relaxation with r²SCAN+rVV10 in our DFT code (2 atoms): 4 s on 8 vCPUs (AMD EPYC).", "starting structures, relaxed by the learned potential PET-MAD-S 1.6 (96 atoms): 117 s on 4 vCPUs (AMD EPYC).", "relaxation with r²SCAN+rVV10 in our DFT code (96 atoms): 33 s on 16 vCPUs (AMD EPYC).", "r²SCAN+rVV10 relaxations in our DFT code, with searches for lower electronic states, 15 runs (96 to 97 atoms): 25 to 479 s each on 16 vCPUs (AMD EPYC, Intel Xeon).", "a search for resting places and paths, by the learned potential PET-MAD-S 1.6 (97 atoms): 1,678 s on 8 vCPUs (Intel Xeon).", "r²SCAN+rVV10 climbing elastic band in our DFT code, with a search for lower electronic states at its top, 3 runs (97 atoms): 1,566 to 3,344 s each on 16 vCPUs (AMD EPYC, Intel Xeon).", "single points in our DFT code, with searches for lower electronic states, by r²SCAN+rVV10, rev-vdW-DF2, RPBE, 5 runs (1 to 97 atoms): 53 to 636 s each on 16 vCPUs (AMD EPYC, Intel Xeon).", "HSE06+rVV10 single point in our DFT code, started from r²SCAN+rVV10's, with searches for lower electronic states, 3 runs (97 atoms): 28 to 35 s each on one H100.", "single points in our DFT code, with searches for lower electronic states, by r²SCAN+rVV10 (96 atoms): 143 s on 16 vCPUs (AMD EPYC).", "HSE06+rVV10 single point in our DFT code, started from r²SCAN+rVV10's, with searches for lower electronic states, 2 runs (1 to 96 atoms): 12 to 18 s each on one H200.", "r²SCAN+rVV10 relaxation of the solid metal in our DFT code (1 atoms): 27 s on 8 vCPUs (AMD EPYC)."]}